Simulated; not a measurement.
{"formula": "La2MnAu3Ge4", "space_group": "P-4m2", "property": "Bader charges", "method": {"name": "r²SCAN, with Bader's analysis of the density", "program": "our DFT code", "known_error": "In our tests on over 100 crystals, our DFT code's and VASP's mean charges of an element differed by 0.01 e in the median, and by about 0.3 e at most, in perchlorates, where our DFT code's match a calculation with all the electrons."}, "notes": ["Sites are numbered by element in the order of the structure's list, and are given only where an element's atoms differ by 0.05 e or more.", "A Bader charge is not an oxidation state: in a salt it's usually smaller, and in an alloy it also counts how the atoms share the space.", "Our own script averages the atoms' charges, and gives any maximum of the density on a bond between two like atoms of a non-metal or metalloid to those atoms.", "Electrons between the atoms, as in an electride, count as an atom's unless the density has a maximum there.", "The values leave out spin–orbit coupling.", "The remaining notes are on the crystal's structure and ground state.", "r²SCAN can give a metal moments that are too large, or that the real one lacks, and can choose the wrong order."], "caution": "The crystal's structure or ground state is in some doubt; see the notes after the results.", "structure": {"cell": {"a": 4.41, "c": 10.719}, "sites": [["La", "2g", 0, 0.5, 0.2515], ["Mn", "1a", 0, 0, 0], ["Au", "1b", 0.5, 0.5, 0], ["Au", "2g", 0, 0.5, 0.6309], ["Ge", "1c", 0.5, 0.5, 0.5], ["Ge", "1d", 0, 0, 0.5], ["Ge", "2g", 0, 0.5, 0.8676]], "relaxed_in": "r²SCAN", "starting_structure": "a calculated one from the Alexandria database"}, "values": {"mean_charges_e": {"La": 1.63, "Mn": 0.6, "Au": -1.02, "Ge": -0.2}, "charges_of_unlike_sites_e": {"Au1": -0.96, "Au2": -1.05, "Ge1": 0.09, "Ge2": 0.09, "Ge3": -0.49}, "mean_basin_volumes_Å3": {"La": 22.5, "Mn": 14.7, "Au": 24.1, "Ge": 19.1}}, "ground_state": {"method": "r²SCAN", "program": "our DFT code", "energy_above_hull_meV_per_atom": 10, "magnetic_order": "ferromagnetic", "kind_of_order_is_decided_in_this_method": false}, "notes_on_the_results": {"notes": ["The remaining notes are on the crystal's structure and ground state.", "The magnetic order is undecided, since the lowest states are too close to rank with confidence."]}, "run_times": {"this_property": ["Our DFT code, r²SCAN single point with Bader charges (10 atoms, 512 k-points, spin-polarised): 61 s on 16 vCPUs (AMD EPYC)."]}}